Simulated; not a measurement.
{"formula": "CsKMnBr4", "space_group": "P2_1/m", "property": "magnetic ground state among collinear orders", "method": {"name": "r²SCAN+U+rVV10 (U = 1.7 eV on Mn)", "program": "dft", "known_error": "On oxides and halides with a U in our tests, it told rightly whether a magnet has a net moment or is an antiferromagnet in 158 of 184, missed measured ordered moments by 0.3 μB on average, and gave an order to 10 of 11 that really have none. Its competing phases and elements may have used any of our builds. Put on one zero, their energies agreed within 0.13 meV per atom in nine of ten, but about one magnetic run in fifty ended in another state."}, "notes": ["The moments are spins alone, and a site's is that within a sphere whose radius is about 0.4 of its atom's shortest bond.", "A label such as Br3 counts that element's sites, in the structure's order.", "In our tests on five chlorides and bromides, the gap in r²SCAN with a U was up to 1.5 eV too narrow."], "caution": "Some of these results are doubtful; see the notes after them.", "values": {"magnetic_order": "antiferromagnetic", "kind_of_order_is_decided_in_this_method": true, "net_moment_μB_per_formula_unit": 0.0, "site_moments_μB": {"Mn": [4.38, -4.38], "Br3": [0.03, -0.03]}, "list_of_orders": [{"order": "spins opposed in half of the Mn–Mn pairs at 6.03 Å, half at 6.80 Å, half at 6.85 Å and all at 6.94 Å", "energy_meV_per_magnetic_atom": -0.9}, {"order": "spins opposed in half of the Mn–Mn pairs at 6.03 Å, half at 6.80 Å, half at 6.85 Å and none at 6.94 Å", "energy_meV_per_magnetic_atom": -0.8}, {"order": "the ground state's order (spins opposed in all of the Mn–Mn pairs at 6.03 Å, all at 6.80 Å, all at 6.85 Å and none at 6.94 Å)", "energy_meV_per_magnetic_atom": -0.7}, {"order": "spins opposed in none of the Mn–Mn pairs at 6.03 Å, all at 6.80 Å, all at 6.85 Å and all at 6.94 Å", "energy_meV_per_magnetic_atom": -0.6}, {"order": "parallel spins", "energy_meV_per_magnetic_atom": 0}]}, "structure": {"cell": {"a": 6.941, "b": 7.545, "c": 10.192, "beta": 111.55}, "sites": [["Cs", "2e", 0.2053, 0.25, 0.4182], ["K", "2e", 0.3012, 0.25, 0.9624], ["Mn", "2e", 0.6956, 0.25, 0.7976], ["Br", "2e", 0.9042, 0.25, 0.6453], ["Br", "2e", 0.8954, 0.25, 0.0571], ["Br", "4f", 0.543, 0.0104, 0.2543]], "relaxed_in": "r²SCAN+U+rVV10 (U = 1.7 eV on Mn)", "starting_structure": "a calculated one from the Alexandria database"}, "ground_state": {"method": "r²SCAN+U+rVV10", "program": "dft", "energy_above_hull_meV_per_atom": 43}, "notes_on_the_results": {"notes": ["By their coarse meshes of k-points, the list's energies can be several meV off.", "The lowest orders that were compared lie within 1 meV per magnetic atom of each other, so in this method the crystal would order only below about 10 K, if at all, unless other pairs of spins couple more strongly.", "In a separate calculation of its elastic constants at 0 K, a strain lowered the structure's energy, so it came out mechanically unstable. These values are for it undistorted.", "Spins are opposed in all of the Mn–Mn pairs at 6.03 Å and in all at 6.80 Å. The spins form alternating (001) layers, 3.8 to 5.6 Å apart. With its spins parallel, the net moment is 5.00 μB per formula unit, which counts the spin outside the spheres too.", "This is the lowest state found from 15 collinear starts. The list's distances and energies, per Mn, are from rougher runs with fewer k-points, on the structure relaxed from parallel spins. With the full k-points, and relaxed only where that promised a gain, this state lies 0.7 meV per Mn below parallel spins. Relaxing this order promised next to no gain, so its structure is the one to which the parallel start relaxed. The order that is lowest in the list has no final run to set against this one, so the pattern of the opposed spins is in doubt. The list leaves out further states, from −0.5 up."]}}